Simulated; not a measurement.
{"material": "amorphous SiO₂/largely crystalline HfO₂ with an oxide layer of 75% Ta and 25% Mo", "family": "dipole layers between amorphous silica and largely crystalline hafnia", "design": {"dopant": "Mo", "codopant": "Ta", "share": 75}, "added_cations_1e14_per_cm2": {"Mo": 1.81, "Ta": 5.44}, "method": "Learned potentials made this structure. NEP89 quenched the two films, and PET-MAD relaxed them, and then, with every mass set to 25 u, melted the middle of the stack at 5000 K, held it at 3200 K for 4.5 ps, cooled it to 1400 K in 9 ps and then to 100 K, and relaxed it. r²SCAN at 500 eV (PAW, Γ point, dipole correction) then relaxed it for up to 12 steps, towards 0.12 eV/Å. Atoms tagged 0 stayed where the potentials put them, and those tagged 2 moved as one body. The undoped stacks' and crystalline oxides' values were calculated beforehand in the DFT code, with the same PAW files. A threshold shift is the vacuum step of a blank, which is the same stack with a layer of HfO₂, less this stack's.", "check_against_measurements": "This method missed its check: for six elements, differences between mean shifts were 0.32 V off, where 0.25 was allowed and predicting no change gives 0.44. That supports a large change's direction, and not its size. The other quantities are unchecked. No measured shift was compared for Mo.", "limits": "There is no silicon channel, gate metal or fixed charge, and the layer was put at the interface by hand. The potentials have no explicit long-range electrostatics. PET-MAD's energies favour large dipoles more than r²SCAN's do, so it probably exaggerates differences between layers. The slab's free faces can set its gap. The melt's height is fixed by an assumed volume for each oxide, which the added thickness mostly repeats.", "note": "This is one small glass. Its step scatters from glass to glass by 0.6 to 1.2 V, depending on the layer, so only the mean of many is a prediction. A state's shares are as the DFT code divides it among the atoms, and another division would give other shares.", "zero_of_the_shifts": "The blank only adds HfO₂ to HfO₂, which should shift nothing, yet its vacuum step lies 0.26 ± 0.05 V from that of the stack with no layer, for an unknown cause. So the zero of these shifts is unsure by about that much, and those from the blank were mostly more negative than the measured ones.", "threshold_shift_of_all_cells_V": {"mean": -0.332, "standard_error": 0.071, "cells": 123, "mean_from_the_stack_with_no_layer": -0.061}, "r2SCAN": {"vacuum_step_hafnia_less_silica_eV": -1.685, "slab_gap_eV": 2.776, "highest_filled_state_shares": {"O": 0.93, "Si": 0.0, "Hf": 0.06, "Ta": 0.0, "Mo": 0.0}, "lowest_empty_state_shares": {"O": 0.38, "Si": 0.0, "Hf": 0.01, "Ta": 0.06, "Mo": 0.54}, "threshold_shift_V": 0.595, "largest_force_left_eV_per_angstrom": 0.088, "dopants": {"Mo": {"effective_coordination_number": 3.79, "oxygen_bond_angstrom": 1.78, "share_of_its_oxygens_on_Si": 0.0, "share_of_its_oxygens_on_Hf": 0.22}, "Ta": {"effective_coordination_number": 5.2, "oxygen_bond_angstrom": 1.954, "share_of_its_oxygens_on_Si": 0.09, "share_of_its_oxygens_on_Hf": 0.39}}, "Si_O_Si_bridges": 47, "oxygens_on_one_Si": 2, "O_O_bonds": 0}, "structure_from_the_learned_potentials": {"cell_angstrom": [10.5, 10.5, 30.0], "elements": "O O O Si O O Si Si O O O O O O Si O O Si Si O O O Si O O Si Si Si Si O O O Si Si O O O O O O O O O Si O Si O O O O O O Si Si Si O Si O Si O Si O O Si O Si Si O O O O O O O Hf Hf O O O Hf O O O Hf O Hf Hf O O O O Hf O Hf O O Hf O Hf O Hf O O Hf O Hf O O O O O O Hf O O O O Hf Hf Hf O O O O O Hf O Hf O O O Hf Hf Hf O O Hf O Hf O O O O O O O O Ta O O O O Ta Ta Ta O O O O Ta Mo O O O O O O O O Ta O O Mo", "tags": "01010100010011000111100111110000001010000111001100110011100000001111001121211112211112222111111121111222212212222111221122211112121121122122112111111111111111111111111111111", "positions_angstrom": [[1.491, 1.993, 8.744], [2.072, 3.869, 10.327], [9.067, 2.102, 5.238], [4.783, 9.452, 11.582], [9.126, 8.83, 7.396], [2.567, 6.477, 13.029], [10.117, 4.784, 8.12], [3.852, 3.66, 6.407], [1.049, 8.034, 7.463], [4.839, 8.832, 10.078], [8.272, 7.332, 5.396], [5.706, 0.946, 7.965], [7.083, 2.151, 9.707], [0.349, 10.105, 9.105], [5.2, 6.271, 7.022], [8.322, 10.027, 5.201], [3.523, 3.583, 7.968], [0.483, 1.126, 9.675], [1.549, 2.981, 11.61], [0.373, 3.935, 12.185], [8.849, 8.828, 11.633], [2.605, 4.09, 5.495], [10.39, 8.672, 8.399], [1.072, 1.454, 11.175], [9.47, 6.199, 11.736], [8.289, 2.168, 10.79], [7.677, 9.898, 11.32], [9.703, 4.658, 11.286], [1.323, 4.971, 5.87], [8.034, 4.657, 5.592], [4.728, 7.453, 6.016], [4.507, 6.543, 8.469], [7.152, 0.854, 8.717], [3.943, 8.838, 6.312], [2.756, 7.342, 10.238], [4.949, 4.838, 6.318], [10.053, 4.717, 9.705], [9.481, 3.463, 7.416], [6.614, 1.457, 5.52], [8.233, 0.871, 7.498], [0.058, 4.29, 5.13], [7.427, 10.068, 9.694], [5.364, 2.807, 12.503], [3.882, 7.889, 9.164], [1.112, 4.947, 7.498], [1.286, 8.006, 5.85], [9.53, 1.804, 9.798], [3.962, 2.237, 10.097], [4.82, 10.1, 5.885], [6.773, 6.34, 7.283], [8.442, 3.635, 11.463], [10.059, 7.677, 9.621], [9.26, 3.594, 5.799], [5.319, 1.043, 6.375], [2.778, 2.923, 9.21], [3.557, 8.69, 12.322], [4.173, 2.06, 11.7], [9.29, 6.03, 7.481], [9.034, 8.709, 5.772], [0.013, 8.662, 5.122], [8.076, 6.075, 6.399], [2.578, 8.879, 5.462], [1.52, 6.485, 5.373], [8.101, 0.973, 5.875], [6.339, 9.351, 12.072], [2.439, 7.616, 11.841], [9.934, 7.695, 11.237], [0.878, 8.062, 11.877], [3.565, 8.89, 7.891], [4.25, 2.17, 5.979], [4.386, 0.48, 11.817], [8.098, 0.907, 11.819], [6.926, 5.339, 24.171], [5.12, 10.066, 18.381], [4.214, 5.576, 24.271], [2.148, 8.472, 20.117], [0.172, 10.404, 16.978], [9.803, 1.698, 19.494], [7.71, 7.785, 20.485], [4.33, 1.673, 24.311], [8.238, 0.224, 24.313], [4.531, 6.481, 16.52], [7.048, 4.015, 20.936], [7.731, 1.326, 19.921], [0.751, 10.083, 20.944], [6.995, 7.266, 23.485], [1.431, 3.532, 22.702], [5.292, 7.289, 24.704], [0.011, 3.456, 24.29], [0.38, 7.342, 21.044], [1.146, 4.526, 18.321], [7.92, 5.726, 20.277], [0.461, 8.914, 18.907], [9.892, 3.197, 18.095], [8.212, 1.349, 21.887], [4.334, 4.472, 18.948], [9.588, 9.046, 24.106], [6.179, 10.344, 20.746], [0.663, 5.542, 20.122], [7.848, 2.794, 18.451], [5.96, 3.391, 18.082], [8.054, 8.024, 24.878], [8.341, 6.149, 22.34], [9.204, 5.076, 23.865], [5.721, 1.923, 22.878], [0.811, 0.433, 18.98], [2.744, 2.083, 23.229], [4.924, 5.363, 22.456], [8.302, 10.023, 19.303], [2.359, 4.989, 23.708], [3.008, 10.465, 24.47], [8.513, 8.98, 22.396], [6.416, 3.845, 22.723], [4.96, 7.225, 14.187], [3.385, 9.84, 21.793], [9.552, 4.438, 19.809], [10.287, 6.736, 24.351], [4.203, 8.903, 23.941], [4.322, 0.555, 20.05], [2.706, 3.169, 18.871], [4.661, 3.623, 24.786], [5.522, 10.484, 24.431], [8.049, 3.263, 23.769], [2.754, 1.839, 20.302], [2.724, 10.127, 19.086], [6.141, 8.49, 19.484], [1.233, 2.138, 17.905], [9.415, 1.768, 23.648], [5.73, 2.033, 19.665], [0.236, 0.318, 24.258], [1.863, 6.762, 18.769], [4.154, 5.912, 20.421], [6.858, 0.083, 22.805], [9.461, 8.728, 20.349], [7.532, 6.712, 15.542], [2.907, 7.316, 24.167], [1.717, 0.187, 22.738], [6.491, 1.206, 16.836], [1.323, 6.794, 22.959], [5.828, 8.737, 22.538], [0.393, 1.865, 22.236], [0.151, 5.092, 22.236], [0.865, 8.762, 23.074], [2.218, 4.357, 20.74], [2.161, 7.536, 15.937], [4.168, 7.887, 19.687], [4.427, 1.524, 15.085], [5.332, 2.99, 14.46], [0.635, 9.53, 14.438], [5.994, 6.345, 20.065], [2.073, 5.11, 15.836], [5.921, 3.73, 16.116], [5.835, 7.583, 15.841], [8.425, 6.51, 17.24], [3.418, 6.164, 14.73], [9.805, 5.158, 16.844], [4.077, 2.042, 17.755], [9.296, 2.238, 16.325], [5.384, 9.424, 15.816], [1.093, 6.166, 17.014], [7.888, 1.327, 15.694], [6.89, 7.887, 17.678], [7.356, 5.254, 18.123], [2.845, 2.636, 12.513], [7.179, 2.234, 14.293], [8.327, 10.279, 15.186], [4.188, 4.53, 14.304], [2.73, 6.906, 21.455], [2.733, 10.102, 16.328], [4.424, 0.324, 16.703], [9.345, 6.858, 18.987], [10.283, 7.606, 16.524], [1.019, 9.19, 16.019]]}, "structure_after_r2SCAN": {"cell_angstrom": [10.5, 10.5, 30.0], "elements": "O O O Si O O Si Si O O O O O O Si O O Si Si O O O Si O O Si Si Si Si O O O Si Si O O O O O O O O O Si O Si O O O O O O Si Si Si O Si O Si O Si O O Si O Si Si O O O O O O O Hf Hf O O O Hf O O O Hf O Hf Hf O O O O Hf O Hf O O Hf O Hf O Hf O O Hf O Hf O O O O O O Hf O O O O Hf Hf Hf O O O O O Hf O Hf O O O Hf Hf Hf O O Hf O Hf O O O O O O O O Ta O O O O Ta Ta Ta O O O O Ta Mo O O O O O O O O Ta O O Mo", "tags": "01010100010011000111100111110000001010000111001100110011100000001111001121211112211112222111111121111222212212222111221122211112121121122122112111111111111111111111111111111", "positions_angstrom": [[1.491, 1.993, 8.744], [2.127, 3.86, 10.325], [9.067, 2.102, 5.238], [4.823, 9.435, 11.56], [9.126, 8.83, 7.396], [2.777, 6.426, 12.887], [10.117, 4.784, 8.12], [3.852, 3.66, 6.407], [1.049, 8.034, 7.463], [4.878, 8.806, 10.062], [8.272, 7.332, 5.396], [5.706, 0.946, 7.965], [7.111, 2.146, 9.707], [0.364, 10.093, 9.121], [5.2, 6.271, 7.022], [8.322, 10.027, 5.201], [3.523, 3.583, 7.968], [0.51, 1.114, 9.689], [1.624, 2.968, 11.611], [0.434, 3.913, 12.181], [8.882, 8.797, 11.621], [2.605, 4.09, 5.495], [10.39, 8.672, 8.399], [1.134, 1.444, 11.177], [9.486, 6.164, 11.734], [8.314, 2.147, 10.793], [7.709, 9.866, 11.296], [9.75, 4.627, 11.288], [1.323, 4.971, 5.87], [8.034, 4.657, 5.592], [4.728, 7.453, 6.016], [4.507, 6.543, 8.469], [7.152, 0.854, 8.717], [3.943, 8.838, 6.312], [2.752, 7.373, 10.188], [4.949, 4.838, 6.318], [10.086, 4.694, 9.706], [9.481, 3.463, 7.416], [6.614, 1.457, 5.52], [8.233, 0.871, 7.498], [0.058, 4.29, 5.13], [7.436, 10.057, 9.678], [5.532, 2.782, 12.259], [3.9, 7.894, 9.146], [1.112, 4.947, 7.498], [1.286, 8.006, 5.85], [9.564, 1.795, 9.816], [3.964, 2.165, 10.027], [4.82, 10.1, 5.885], [6.773, 6.34, 7.283], [8.487, 3.609, 11.471], [10.073, 7.662, 9.613], [9.26, 3.594, 5.799], [5.319, 1.043, 6.375], [2.785, 2.904, 9.192], [3.553, 8.724, 12.282], [4.25, 2.039, 11.617], [9.29, 6.03, 7.481], [9.034, 8.709, 5.772], [0.013, 8.662, 5.122], [8.076, 6.075, 6.399], [2.578, 8.879, 5.462], [1.52, 6.485, 5.373], [8.101, 0.973, 5.875], [6.376, 9.319, 12.053], [2.48, 7.608, 11.789], [9.955, 7.653, 11.228], [0.904, 7.968, 11.881], [3.565, 8.89, 7.891], [4.25, 2.17, 5.979], [4.457, 0.468, 11.784], [8.13, 0.869, 11.797], [7.374, 5.348, 23.803], [5.503, 10.037, 18.02], [4.662, 5.585, 23.903], [2.605, 8.533, 19.735], [0.494, 10.405, 16.603], [10.272, 1.908, 19.252], [8.118, 7.86, 20.065], [4.778, 1.683, 23.942], [8.686, 0.234, 23.945], [5.014, 6.588, 16.195], [7.457, 4.045, 20.549], [8.251, 1.377, 19.564], [1.148, 10.079, 20.591], [7.443, 7.276, 23.117], [1.88, 3.541, 22.334], [5.74, 7.298, 24.336], [0.459, 3.466, 23.922], [0.843, 7.344, 20.69], [1.559, 4.506, 18.01], [8.316, 5.774, 19.909], [0.988, 8.844, 18.513], [10.329, 3.25, 17.733], [8.648, 1.383, 21.536], [4.74, 4.473, 18.61], [10.036, 9.056, 23.738], [6.739, 10.304, 20.288], [1.067, 5.541, 19.784], [8.31, 2.828, 18.074], [6.415, 3.458, 17.819], [8.502, 8.034, 24.51], [8.789, 6.158, 21.972], [9.652, 5.085, 23.497], [6.169, 1.932, 22.51], [1.018, 0.405, 18.631], [3.192, 2.092, 22.861], [5.372, 5.372, 22.088], [9.2, 10.201, 18.931], [2.808, 4.998, 23.34], [3.456, 10.474, 24.102], [8.961, 8.989, 22.028], [6.864, 3.854, 22.355], [5.336, 7.256, 13.826], [3.855, 9.872, 21.431], [9.927, 4.517, 19.446], [10.735, 6.745, 23.983], [4.651, 8.912, 23.572], [4.784, 0.602, 19.704], [3.139, 3.14, 18.563], [5.109, 3.633, 24.417], [5.97, 10.493, 24.063], [8.497, 3.272, 23.401], [3.431, 2.002, 20.108], [3.069, 10.298, 18.815], [6.492, 8.46, 19.103], [1.649, 2.092, 17.637], [9.863, 1.777, 23.28], [6.246, 2.028, 19.315], [0.684, 0.328, 23.89], [2.335, 6.708, 18.454], [4.524, 5.931, 20.056], [7.306, 0.092, 22.437], [9.929, 8.686, 20.012], [7.994, 6.787, 15.169], [3.355, 7.326, 23.798], [2.165, 0.196, 22.369], [6.968, 1.184, 16.493], [1.771, 6.803, 22.591], [6.276, 8.747, 22.169], [0.846, 1.87, 21.872], [0.583, 5.093, 21.872], [1.313, 8.772, 22.706], [2.649, 4.404, 20.4], [2.581, 7.53, 15.645], [4.545, 7.89, 19.259], [4.787, 1.568, 14.806], [5.714, 3.028, 14.196], [1.104, 9.52, 14.132], [6.378, 6.376, 19.718], [2.573, 5.082, 15.628], [6.259, 3.752, 15.88], [6.289, 7.657, 15.421], [8.873, 6.58, 16.872], [3.826, 6.199, 14.484], [10.236, 5.184, 16.518], [4.508, 1.999, 17.484], [9.757, 2.27, 15.969], [5.812, 9.489, 15.429], [1.535, 6.156, 16.722], [8.322, 1.4, 15.335], [7.343, 7.951, 17.306], [7.79, 5.316, 17.77], [2.958, 2.638, 12.47], [7.576, 2.401, 14.004], [8.741, 10.384, 14.722], [4.612, 4.592, 14.019], [3.201, 6.977, 21.128], [3.13, 10.088, 16.045], [4.819, 0.335, 16.38], [9.775, 6.908, 18.633], [10.703, 7.606, 16.178], [1.426, 9.197, 15.727]]}, "run_times": ["melt and quench of 2 cells with the learned potential PET-MAD, 64 runs (173 atoms): 2,261 to 5,002 s each on 4 vCPUs (AMD EPYC, Intel Xeon).", "r²SCAN relaxation, 128 runs (173 atoms): 143 to 1,154 s each on 16 vCPUs (AMD EPYC, Intel Xeon).", "HSE06 single point, 4 runs (173 atoms): 465 to 1,065 s each on 16 vCPUs (AMD EPYC, Intel Xeon)."]}